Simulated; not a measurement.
{"formula": "Mo5Si3", "space_group": "I4/mcm", "property": "relaxed structure and ground state", "method": {"name": "PBEsol", "program": "VASP 6.6.1", "in_general": "The crystal is relaxed with density functional theory in VASP, a plane-wave PAW code, using PBEsol, a GGA functional, with spin. DFT starts from a learned potential's guess (PET-MAD or PET-OMat) where that lies near the starting structure, and from the starting structure too where the guess goes far. A few collinear magnetic orders are tried wherever a moment survives, and the relaxation keeps the starting symmetry unless such an order lowers it. All this is at 0 K, for perfectly ordered crystals, without zero-point energy, spin–orbit coupling, a Hubbard U or long-range dispersion forces. VASP gives the energies, forces and stresses, and our own optimiser moves the atoms and the cell, with the stress corrected for the finite cutoff."}, "values": {"volume_Å3_per_atom": 14.05, "density_g_per_cm3": 8.33, "formation_energy_eV_per_atom": -0.458, "band_gap_eV": 0.0, "magnetic_order": "none"}, "structure": {"cell": {"a": 9.609, "c": 4.871}, "sites": [["Mo", "4b", 0, 0.5, 0.25], ["Mo", "16k", 0.0765, 0.2244, 0], ["Si", "4a", 0, 0, 0.25], ["Si", "8h", 0.1675, 0.6675, 0]], "relaxed_in": "PBEsol", "starting_structure": "a measured one from the Crystallography Open Database", "before_relaxation": {"space_group": "I4/mcm", "cell": {"a": 9.62, "c": 4.9}, "sites": [["Mo", "4b", 0, 0.5, 0.25], ["Mo", "16k", 0.074, 0.223, 0], ["Si", "4a", 0, 0, 0.25], ["Si", "8h", 0.17, 0.67, 0]]}}, "measured": ["Measured at an unlisted temperature: a = 9.620 Å and c = 4.900 Å (Acta Chemica Scandinavica 9, 1107, 1955; COD 1537674). The relaxed volume is 0.8% smaller. In the measured cell, the relaxed fractional coordinates put every atom within 0.04 Å of its measured place."], "notes_on_the_results": {"notes": ["Relaxed Mo₅Si₃: space group I4/mcm, 16 atoms in the primitive cell, 14.05 Å³ per atom, 8.33 g/cm³", "Neighbours: Mo1 has 10 Mo (2 at 2.44 and 8 at 3.01 Å) and 4 Si at 2.58 Å. Mo2 has 6 Si at 2.52 to 2.79 Å and 9 Mo at 2.71 to 3.22 Å. Si1 has 2 Si at 2.44 Å and 8 Mo at 2.58 Å. Si2 has 10 Mo at 2.52 to 2.79 Å.", "Formation energy: −0.458 eV per atom, from bcc Mo (space group Im-3m) and Si (space group Fd-3m).", "Magnetism: no moments. No lower state came from starting with parallel spins.", "Band gap (PBEsol): none, so it is a metal. The density of states at the Fermi level, averaged over about 0.1 eV, is 0.53 per eV per atom."]}, "run_times": {"this_calculation": ["The learned potential PET-MAD, first guess at the structure, which DFT may not use (16 atoms): 11 s on 4 vCPUs (AMD EPYC).", "VASP, PBEsol single point, 4 runs (16 atoms): from 44 s (24 k-points, spin-polarised, light settings) to 1.8 min (160 k-points, spin-polarised, light settings) on 32 vCPUs (AMD EPYC), summing to 5.0 min.", "The learned potential PET-OMat, finite-difference Hessian to precondition DFT's relaxation, 2 runs (16 atoms): 10 to 11 s each on 4 vCPUs (AMD EPYC).", "VASP, PBEsol relaxation, 2 runs (16 atoms): 1.7 min (81 k-points, 4 steps) and 2.5 min (192 k-points, 3 steps) on 32 vCPUs (Intel Xeon).", "VASP, PBEsol single point with band energies (16 atoms, 192 k-points, bands at 82 k-points): 2.4 min on 32 vCPUs (AMD EPYC).", "Together these used 6.2 vCPU-hours."]}}